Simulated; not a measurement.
{"property": "hyperfine couplings of a paramagnetic defect, as ESR and ENDOR would see them", "host": "β-Si₃N₄", "formula": "Si3N4", "defect": "C on a site of Si next to C on a site of Si", "symbol": "C_Si–C_Si", "charge": 1, "spin_S": "1/2", "method": "Every coupling is calculated by DFT, and not measured, in the plane-wave PAW program VASP 6.6.1 (a patched build), with the tensors as in Szász, Hornos, Marsman and Gali (Phys. Rev. B 88, 075202). Each is under its method's name: the screened hybrid HSE06; DD-PBE0, an unscreened hybrid with a share of 1/ε∞ = 0.248 of exact exchange (with ε∞ from r²SCAN in our DFT code); the meta-GGA r²SCAN; or the GGA PBEsol. With less exact exchange a trapped carrier tends to spread further. The cell has 168 sites, on r²SCAN's lattice from our DFT code, with the Γ point alone, a cutoff of 400 eV and the PAW files C, N and Si_GW. The starting structure and the spin came from an earlier search over sites, shapes and spins, in r²SCAN and HSE06 in our DFT code. HSE06 relaxed it at that spin, aiming at forces under 0.05 eV/Å. Each method was then made self-consistent at that one structure and spin, from HSE06's orbitals. The contact term includes VASP's perturbative term for the core's polarisation at C and N, which VASP finds with a GGA's potential in every method. It leaves out the frozen core's polarisation at Si. The calculation is scalar-relativistic, with no spin–orbit coupling, and so has no g shift and no orbital term. It has no vibrations either. Nuclear spins, moments and abundances are from EasySpin's table, after Stone (IAEA INDC(NDS)-0658 and 0650).", "lab_check": "For nuclei other than transition-metal guests' own, the method passed its check against 73 measured couplings of 45 centres: HSE06's median error in a coupling's size was 7%, with 65 within 30%. DD-PBE0's was 7%, r²SCAN's 10% and PBEsol's 19%. HSE06's median error in 16 measured quadrupole couplings' sizes was 8%, and 58 of 71 centres had the point group of their source's model. Signs weren't checked, and many of the measured values were read from abstracts or from others' tables. Another 8 measured centres have no finished calculation.", "known_error": "In tests in HSE06 on a few centres, the largest coupling of the atom with the most spin changed by up to 7% in a cell twice as large (5 centres, in SiC, AlN, Si₃N₄ and HfO₂), by up to 3% with a higher cutoff and finer grids (9 centres), and by under 1% when relaxed further (10). In the first two of those tests, weaker couplings changed by up to 11% and 6%. All of those were at the Γ point. For five more centres in smaller cells of InGaZnO₄, In₂O₃ and ZnO, three of them at a mean-value point, the higher cutoff and finer grids changed none by over 4%. In narrower gaps the spin reaches further, and the errors are larger: for Se⁺ in Si, in PBEsol, 512 sites on a mesh changed the nearest Si's coupling by about 20%, and a weaker one by over a factor of two. Each PAW file was tested on a few small radicals or free ions, against all-electron X2C in PySCF in the same functional, with the coupling's operator by our own code. Each isotope below has VASP's error in a for the worst test with s-like spin, and for the worst with pure p or d spin, whose a comes from polarisation alone, where there was such a test. Those errors are percentages of the all-electron HSE06 value, and a positive one lies on the side away from zero. With p or d spin, much of r²SCAN's and PBEsol's difference from HSE06 in a is this error in the core's treatment, so b and the atoms' spins compare the functionals more fairly. The field gradients weren't tested in that way. Quadrupole couplings of B, Zn, Ga, Ge and In may be somewhat off. Searching 61 defects again, with three times the random moves, found a lower state at 7 of their 183 stable charges (4%).", "definitions": "Couplings are for H = S·A·I, with the state's whole spin S, and include the sign of the isotope's magnetic moment. The isotropic part a is the contact term. The axial part b is half of the dipolar principal value of largest size, so an axial tensor has a + 2b along its axis and a − b across it. At g = 2, 28.0 MHz splits a line by 1 mT. Vzz is the electric field gradient's principal value of largest size, and η is |Vxx − Vyy|/|Vzz|. In the methods other than HSE06, b and Vzz are from the principal values whose axes lie nearest to HSE06's. An atom's spin is the net spin, in electrons, of all the space that is nearer to it than to any other atom, so a vacancy's is shared among its neighbours. The parts by angular momentum are those within its PAW sphere, which misses much of a diffuse orbital and can take in some of a neighbour's. Places are in Å from the defect's middle. They and the axes are in the Cartesian frame of the primitive cell below. A small v is a vacancy.", "structure_in_HSE06": {"in_words": "One C lies on a 4-fold site of Si, with 4 N at 1.46 to 1.53 Å. One C lies 0.69 Å from a 4-fold site of Si, with 3 N at 1.36 to 1.40 Å. Those two atoms are 3.69 Å apart.", "atoms_as_element_x_y_z_spin": ["C 0.90 1.61 0.00 -0.01", "C -0.90 -1.61 0.00 0.00", "N 0.45 -1.74 0.00 0.00", "N -1.59 -1.59 -1.22 0.00", "N -1.59 -1.59 1.22 0.00", "N -0.43 1.02 0.00 0.80", "N 0.79 3.12 -0.01 0.00", "N 1.62 1.14 -1.27 0.04", "N 1.62 1.14 1.26 0.04"]}, "spin_on_all_atoms_by_element": {"HSE06": {"C": -0.01, "N": 1.0, "Si": 0.01}, "DD-PBE0": {"C": -0.01, "N": 1.0, "Si": 0.01}, "r²SCAN": {"C": -0.01, "N": 1.01, "Si": 0.01}, "PBEsol": {"C": -0.01, "N": 0.98, "Si": 0.02}}, "isotopes": {"¹³C": {"I": "1/2", "γ/2π_MHz/T": 10.708, "natural_abundance_percent": 1.07, "tests_on_radicals": {"with s-like spin": {"all_electron_a_in_HSE06_MHz": 288, "VASP's_error_percent": {"HSE06": 1, "r²SCAN": 9, "PBEsol": 5}}, "with pure p spin": {"all_electron_a_in_HSE06_MHz": 83.2, "VASP's_error_percent": {"HSE06": 5, "r²SCAN": 40, "PBEsol": 19}}, "VASP's_error_in_b_in_HSE06_percent": 3}}, "¹⁴N": {"I": "1", "γ/2π_MHz/T": 3.078, "Q_barn": 0.02044, "natural_abundance_percent": 99.632, "tests_on_radicals": {"with s-like spin": {"all_electron_a_in_HSE06_MHz": 127, "VASP's_error_percent": {"HSE06": 2, "r²SCAN": 13, "PBEsol": 5}}, "with pure p spin": {"all_electron_a_in_HSE06_MHz": 26.2, "VASP's_error_percent": {"HSE06": 6, "r²SCAN": 67, "PBEsol": 22}}, "VASP's_error_in_b_in_HSE06_percent": 3}}, "²⁹Si": {"I": "1/2", "γ/2π_MHz/T": -8.465, "natural_abundance_percent": 4.6832, "tests_on_radicals": {"with s-like spin": {"all_electron_a_in_HSE06_MHz": -416, "VASP's_error_percent": {"HSE06": 1, "r²SCAN": -5, "PBEsol": 2}}, "with pure p spin": {"all_electron_a_in_HSE06_MHz": -145, "VASP's_error_percent": {"HSE06": 3, "r²SCAN": -15, "PBEsol": 8}}, "VASP's_error_in_b_in_HSE06_percent": -1}}}, "about_the_shells": "No symmetry was imposed on the runs. The approximate point group has those of the crystal's operations that keep the nearby atoms within 0.07 Å (0.2 Å in a flexible network, if its bonds match), and the main spins and their couplings within 15%, in HSE06 or on a mesh if one was run. Spins and tensors are averaged over it, since the supercell and its k-point often have less symmetry than the defect. Where they split like nuclei by more than that, the group found is too low. A shell is the nuclei of one element that lie about as far from the defect's middle and whose principal values match within about 5% of the largest, by symmetry or by chance. Its values are their mean, and its place, neighbours and axis are those of one of them. Only the defect's own atoms, those with the most spin and the most strongly coupled are given, and none that lies nearly as close to the defect's image in the next cell. The values are for one frozen structure, whose spin can be gathered on fewer atoms than ESR finds. A real centre that hops or tunnels between like distortions shows their average, and one on another of the host's sites may differ.", "approximate_point_group": "Cs", "shells": [{"nucleus": "¹³C", "count": 1, "role": "the defect's own", "place_Å": "0.90 1.61 0.00", "from_the_nearest_atom_with_the_most_spin_Å": 1.46, "neighbours": "4 N at 1.46 to 1.53 Å", "spin_on_each_atom": {"HSE06": -0.011, "DD-PBE0": -0.011, "r²SCAN": -0.013, "PBEsol": -0.004}, "spin_in_its_sphere_in_HSE06": {"s": -0.005, "p": -0.021}, "isotropic_a_MHz": {"HSE06": -30.9, "DD-PBE0": -30.8, "r²SCAN": -30.1, "PBEsol": -22.9}, "core's_part_of_a_in_HSE06_MHz": 4.03, "axial_b_MHz": {"HSE06": 2.05, "DD-PBE0": 2.06, "r²SCAN": 1.93, "PBEsol": 1.72}, "principal_values_in_HSE06_MHz": [-33.1, -32.8, -26.8], "axis_of_b_in_HSE06": "0.92 0.40 0.00"}, {"nucleus": "¹³C", "count": 1, "role": "the defect's own", "place_Å": "-0.90 -1.61 0.00", "from_the_nearest_atom_with_the_most_spin_Å": 2.67, "neighbours": "3 N at 1.36 to 1.40 Å", "spin_on_each_atom": {"HSE06": -0.001, "DD-PBE0": -0.001, "r²SCAN": -0.001, "PBEsol": -0.001}, "isotropic_a_MHz": {"HSE06": 0.2, "DD-PBE0": 0.19, "r²SCAN": 0.25, "PBEsol": 0.11}, "core's_part_of_a_in_HSE06_MHz": -0.11, "axial_b_MHz": {"HSE06": 0.8, "DD-PBE0": 0.8, "r²SCAN": 0.77, "PBEsol": 0.64}, "principal_values_in_HSE06_MHz": [1.79, -0.7, -0.49], "axis_of_b_in_HSE06": "0.17 0.98 0.00"}, {"nucleus": "¹⁴N", "count": 1, "role": "the one with the most spin in HSE06", "place_Å": "-0.43 1.02 0.00", "neighbours": "1 C at 1.46 Å and 1 Si at 1.79 Å", "spin_on_each_atom": {"HSE06": 0.804, "DD-PBE0": 0.804, "r²SCAN": 0.781, "PBEsol": 0.688}, "spin_in_its_sphere_in_HSE06": {"s": 0.023, "p": 0.538}, "isotropic_a_MHz": {"HSE06": 34.4, "DD-PBE0": 34.1, "r²SCAN": 58.7, "PBEsol": 23.4}, "core's_part_of_a_in_HSE06_MHz": -39.7, "axial_b_MHz": {"HSE06": 39.9, "DD-PBE0": 40.0, "r²SCAN": 39.5, "PBEsol": 34.0}, "principal_values_in_HSE06_MHz": [114, -5.79, -5.18], "axis_of_b_in_HSE06": "0.00 0.00 1.00", "quadrupole_coupling_eQVzz/h_MHz": {"HSE06": -5.51, "DD-PBE0": -5.52, "r²SCAN": -5.36, "PBEsol": -4.81}, "η_in_HSE06": 0.43}, {"nucleus": "²⁹Si", "count": 1, "place_Å": "-2.00 1.87 0.00", "from_the_nearest_atom_with_the_most_spin_Å": 1.79, "neighbours": "4 N at 1.73 to 1.79 Å", "spin_on_each_atom": {"HSE06": 0.005, "DD-PBE0": 0.005, "r²SCAN": 0.002, "PBEsol": 0.007}, "spin_in_its_sphere_in_HSE06": {"s": -0.004, "p": -0.007, "d": 0.007}, "isotropic_a_MHz": {"HSE06": 34.4, "DD-PBE0": 34.3, "r²SCAN": 34.3, "PBEsol": 27.7}, "axial_b_MHz": {"HSE06": -0.63, "DD-PBE0": -0.63, "r²SCAN": -0.67, "PBEsol": -0.65}, "principal_values_in_HSE06_MHz": [35.3, 34.7, 33.1], "axis_of_b_in_HSE06": "0.00 0.00 1.00"}, {"nucleus": "¹⁴N", "count": 2, "place_Å": "1.62 1.14 1.26", "from_the_nearest_atom_with_the_most_spin_Å": 2.41, "neighbours": "1 C at 1.53 Å and 2 Si at 1.76 to 1.77 Å", "spin_on_each_atom": {"HSE06": 0.036, "DD-PBE0": 0.036, "r²SCAN": 0.039, "PBEsol": 0.044}, "spin_in_its_sphere_in_HSE06": {"s": 0.004, "p": 0.026}, "isotropic_a_MHz": {"HSE06": 10.4, "DD-PBE0": 10.4, "r²SCAN": 10.7, "PBEsol": 8.99}, "core's_part_of_a_in_HSE06_MHz": -1.81, "axial_b_MHz": {"HSE06": 2.26, "DD-PBE0": 2.26, "r²SCAN": 2.41, "PBEsol": 2.55}, "principal_values_in_HSE06_MHz": [14.9, 8.2, 8.05], "axis_of_b_in_HSE06": "0.77 0.19 0.61", "quadrupole_coupling_eQVzz/h_MHz": {"HSE06": -4.06, "DD-PBE0": -4.06, "r²SCAN": -3.96, "PBEsol": -3.69}, "η_in_HSE06": 0.98}, {"nucleus": "¹⁴N", "count": 2, "place_Å": "-0.76 0.77 -2.76", "from_the_nearest_atom_with_the_most_spin_Å": 2.79, "neighbours": "3 Si at 1.73 to 1.74 Å", "spin_on_each_atom": {"HSE06": 0.045, "DD-PBE0": 0.045, "r²SCAN": 0.051, "PBEsol": 0.064}, "spin_in_its_sphere_in_HSE06": {"s": 0.002, "p": 0.033}, "isotropic_a_MHz": {"HSE06": 4.37, "DD-PBE0": 4.35, "r²SCAN": 5.56, "PBEsol": 3.43}, "core's_part_of_a_in_HSE06_MHz": -2.51, "axial_b_MHz": {"HSE06": 2.73, "DD-PBE0": 2.72, "r²SCAN": 3.09, "PBEsol": 3.49}, "principal_values_in_HSE06_MHz": [9.84, 1.65, 1.63], "axis_of_b_in_HSE06": "0.01 0.06 1.00", "quadrupole_coupling_eQVzz/h_MHz": {"HSE06": -2.03, "DD-PBE0": -2.04, "r²SCAN": -1.95, "PBEsol": -1.73}, "η_in_HSE06": 0.22}, {"nucleus": "²⁹Si", "count": 2, "place_Å": "3.21 0.38 1.39", "from_the_nearest_atom_with_the_most_spin_Å": 3.95, "neighbours": "4 N at 1.71 to 1.77 Å", "spin_on_each_atom": {"HSE06": 0.003, "DD-PBE0": 0.003, "r²SCAN": 0.003, "PBEsol": 0.003}, "spin_in_its_sphere_in_HSE06": {"p": 0.001, "d": 0.001}, "isotropic_a_MHz": {"HSE06": -3.22, "DD-PBE0": -3.25, "r²SCAN": -3.22, "PBEsol": -3.05}, "axial_b_MHz": {"HSE06": -0.77, "DD-PBE0": -0.78, "r²SCAN": -0.78, "PBEsol": -0.71}, "principal_values_in_HSE06_MHz": [-4.77, -2.51, -2.39], "axis_of_b_in_HSE06": "0.86 -0.51 -0.04"}, {"nucleus": "²⁹Si", "count": 2, "place_Å": "0.83 1.49 -2.81", "from_the_nearest_atom_with_the_most_spin_Å": 3.11, "neighbours": "4 N at 1.72 to 1.76 Å", "spin_on_each_atom": {"HSE06": -0.001, "DD-PBE0": 0.0, "r²SCAN": 0.0, "PBEsol": 0.001}, "isotropic_a_MHz": {"HSE06": 2.93, "DD-PBE0": 2.92, "r²SCAN": 3.16, "PBEsol": 3.48}, "axial_b_MHz": {"HSE06": -0.59, "DD-PBE0": -0.59, "r²SCAN": -0.61, "PBEsol": -0.56}, "principal_values_in_HSE06_MHz": [3.54, 3.5, 1.75], "axis_of_b_in_HSE06": "-0.55 -0.25 0.80"}], "agreement_between_methods": {"about": "Each is against HSE06. The overlap is 1 − Σ|s − s′|/Σ(|s| + |s′|) over all atoms, and is 1 where their spins are the same. The counts and the mean are over the shells above that have a principal value of 5 MHz or more in HSE06, and the mean is of the changes' sizes, in the principal value whose axis lies nearest to that of HSE06's largest. DD-PBE0 has nearly HSE06's share of exact exchange in this host, so their agreement is little test.", "DD-PBE0": {"overlap_of_the_atoms'_spins": 1.0, "shells_with_the_same_sign_of_a": "5 of 5", "same_strongest_shell": true, "mean_change_in_the_largest_principal_value_percent": 0}, "r²SCAN": {"overlap_of_the_atoms'_spins": 0.97, "shells_with_the_same_sign_of_a": "5 of 5", "same_strongest_shell": true, "mean_change_in_the_largest_principal_value_percent": 9}, "PBEsol": {"overlap_of_the_atoms'_spins": 0.89, "shells_with_the_same_sign_of_a": "5 of 5", "same_strongest_shell": true, "mean_change_in_the_largest_principal_value_percent": 15}}, "host_crystal": {"space_group": "P6_3/m", "primitive_cell_Å": ["0.0000 0.0000 -2.9061", "3.8027 -6.5865 0.0000", "-7.6055 0.0000 0.0000"], "supercell_matrix": [[0, 2, 1], [0, 1, -1], [-4, -1, 0]], "nearest_image_Å": 13.2}, "run_times": ["a rough start in PBEsol or PBEsol+U, an HSE06 relaxation, and the couplings in HSE06 and then in the three other methods, in VASP (168 atoms): 4,893 s on 16 vCPUs (AMD EPYC)."]}